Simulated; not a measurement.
{"formula": "Sr2Co2O5", "space_group": "Ima2", "property": "the elastic constants, and the bulk, shear and Young's moduli", "method": {"name": "small strains, starting from the crystal as relaxed in BLYP", "program": "our DFT code", "run_in": "BLYP", "as_run": ["Our DFT code strained the relaxed crystal, in BLYP."], "in_general": "The cell is strained slightly along each independent direction, its atoms are relaxed, and the elastic constants are read from the stresses, in the ground state's own method and magnetic order. The moduli are Hill's means for a dense polycrystal at 0 K. They say how a perfect crystal gives at first, and nothing of when it yields or breaks. Our DFT code, VASP or ABINIT gives the forces and stresses, and our own scripts fit the constants to them. Outside our DFT code they also relax the atoms, and they correct VASP's stress for its cutoff.", "caveats": ["The ground state's runs didn't search the filling of the open d or f shell, so a state of lower energy, perhaps with a gap, may have been missed."]}, "notes": ["Our DFT code strained the relaxed crystal, in BLYP."], "caution": "Some of these results are doubtful; see the notes after them.", "structure": {"cell": {"a": 16.47, "b": 5.549, "c": 5.453}, "sites": [["Sr", "8c", 0.1109, 0.0104, 0], ["Co", "4a", 0, 0, 0.4973], ["Co", "4b", 0.25, 0.5647, 0.038], ["O", "4b", 0.25, 0.6158, 0.3922], ["O", "8c", 0.0041, 0.7488, 0.2488], ["O", "8c", 0.1451, 0.031, 0.4875]], "relaxed_in": "BLYP", "starting_structure": "a measured one from the Crystallography Open Database"}, "values": {"bulk_modulus_in_GPa": null, "shear_modulus_in_GPa": null, "Young's_modulus_in_GPa": null}, "notes_on_the_results": {"notes": ["Stiffness: no reliable result. A strained cell lies 0.6 meV per atom lower than it would if its stress were linear in the strain, so the stresses give no reliable elastic constants. That can happen where a strain lets an open shell's orbitals or spins settle into another state, or where the crystal is near an instability.", "A linear fit to the stresses all the same gives, in GPa, C₁₁ = 134, C₁₂ = 78.8, C₁₃ = 72.9, C₂₂ = 141, C₂₃ = 48.8, C₃₃ = 166, C₄₄ = 32.6, C₅₅ = 46.5, C₆₆ = 47.9 (atoms relaxed under strains of about 2%, x along a and y in the plane of a and b). Hill's mean of those gives a bulk modulus of 93.4 GPa and a shear modulus of 40.1 GPa. These numbers may be far off, and don't count as results."]}, "run_times": {"this_calculation": ["Our DFT code, BLYP relaxation in a fixed cell for the elastic constants, 7 runs (18 atoms, 11×11×11 k-mesh, spin-polarised): from 14 min (6 steps) to 54 min (14 steps) on 16 vCPUs, summing to 4.1 h.", "Our DFT code, BLYP single point for the elastic constants (18 atoms, 11×11×11 k-mesh, spin-polarised): 2.3 min on 16 vCPUs (AMD EPYC).", "Together these used 67 vCPU-hours."]}}